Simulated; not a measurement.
{"formula": "InSb2Se", "space_group": "Pm", "property": "relaxed structure and formation energy", "method": {"name": "r²SCAN+rVV10", "program": "dft"}, "notes": ["A learned potential took the relaxation's first steps, and DFT finished it. No distortion of lower symmetry was looked for, except any that an order of spins or orbitals brings, so the crystal may be unstable against one.", "The values with spin–orbit coupling rest on a further run, with no atom moved. All the others leave it out.", "The hull is built from a list of measured and predicted phases of these elements, in the same method. Most of those were relaxed by a learned potential and then loosely by DFT, which in a few left the potential's cell as it was.", "The states at the Fermi level are averaged over about 0.1 eV.", "A label such as In1 counts that element's sites, in the structure's order.", "The formation energy is relative to fcc In, rhombohedral Sb and trigonal Se.", "Our list of phases has no other structure of this formula, so none was compared."], "values": {"formation_energy_eV_per_atom": -0.237, "energy_above_hull_meV_per_atom": 91, "cohesive_energy_eV_per_atom": 2.97, "band_gap_eV": 0.0, "states_at_fermi_level_per_eV_per_atom": 0.3, "unenhanced_sommerfeld_coefficient_mJ_per_K2_per_mol_of_atoms": 0.7, "density_g_per_cm3": 6.37, "volume_Å3_per_atom": 28.49, "magnetic_order": "none", "formation_energy_with_spin_orbit_eV_per_atom": -0.235, "band_gap_with_spin_orbit_eV": 0.0, "states_at_fermi_level_with_spin_orbit_per_eV_per_atom": 0.3, "dimensions_of_bonding": 3, "is_polar": true, "nearest_neighbours_Å": {"Sb–Se": 2.62, "In–Se": 2.73, "Sb–Sb": 2.88}, "neighbours": {"In1": "2 Se at 2.73 Å (98° apart) and 4 Sb (1 at 3.02, 1 at 3.05 and 2 at 3.39 Å)", "In2": "4 Se (2 at 2.78, 1 at 2.95 and 1 at 3.06 Å) and 2 Sb at 3.19 Å [InSe₄, with angles of 91, 93, 95 and 174°]", "Sb1": "4 Se (1 at 2.62, 2 at 3.47 and 1 at 3.54 Å) and 2 Sb at 2.90 Å [SbSe₄, all to one side, with angles of 71, 73, 87 and 153°]", "Sb2": "2 Sb at 2.88 Å and 4 In (1 at 3.02, 1 at 3.05 and 2 at 3.19 Å)", "Sb3": "4 Sb (2 at 2.90, 1 at 2.98 and 1 at 3.03 Å) and 2 In at 3.39 Å", "Sb4": "4 Sb (2 at 2.88, 1 at 2.98 and 1 at 3.03 Å)", "Se1": "1 Sb at 2.62 Å and 2 In at 2.78 Å [SeSbIn₂ trigonal pyramid]", "Se2": "4 In (2 at 2.73, 1 at 2.95 and 1 at 3.06 Å) and 2 Sb at 3.47 Å"}, "lowest_mixture_of_other_formulas": [{"formula": "InSe", "space_group": "R3m", "share_of_atoms": 0.5, "formation_energy_eV_per_atom": -0.654, "structure_is_from": "the Materials Project"}, {"formula": "Sb", "share_of_atoms": 0.5}], "energy_above_that_mixture_meV_per_atom": 91}, "structure": {"cell": {"a": 5.995, "b": 4.117, "c": 9.277, "beta": 95.34}, "sites": [["In", "1a", 0, 0, 0], ["In", "1b", 0.4746, 0.5, 0.7885], ["Sb", "1a", 0.0238, 0, 0.5107], ["Sb", "1a", 0.5051, 0, 0.0523], ["Sb", "1b", 0.0371, 0.5, 0.292], ["Sb", "1b", 0.5378, 0.5, 0.2707], ["Se", "1a", 0.4559, 0, 0.586], ["Se", "1b", 0.9679, 0.5, 0.8063]], "relaxed_in": "r²SCAN+rVV10", "before_relaxation": {"source": "a calculated one from the Alexandria database", "space_group": "Pm", "cell": {"a": 6.065, "b": 4.21, "c": 9.333, "beta": 94.6}, "sites": [["In", "1a", 0, 0, 0], ["In", "1b", 0.4789, 0.5, 0.7828], ["Sb", "1a", 0.0248, 0, 0.5127], ["Sb", "1a", 0.5043, 0, 0.0567], ["Sb", "1b", 0.0292, 0.5, 0.2928], ["Sb", "1b", 0.5317, 0.5, 0.2734], ["Se", "1a", 0.4589, 0, 0.5776], ["Se", "1b", 0.9701, 0.5, 0.8053]]}}, "notes_on_the_results": {"notes": ["Through its 2 Se, In1 shares an edge with 1 Sb, and corners with 6 In (In–Se–In 91 to 98°) and 2 Sb. Through its 4 Se, In2 shares edges with 4 Sb, and corners with 8 In (In–Se–In 91 to 174°). Through its 4 Se, Sb1 shares edges with 5 In, and corners with 2 In and 4 Sb (Sb–Se–Sb 73 to 153°).", "No moments survive from a start with parallel spins.", "Its electrons could fill whole bands, but these overlap the next by at least 1.89 eV."], "on_the_method": {"known_error": "On compounds with a large volume per atom in our tests, it missed measured formation enthalpies by 0.06 eV per atom and volumes by 1.7% on average. Its competing phases and elements may have used any of our builds. Put on one zero, their energies agreed within 0.13 meV per atom in nine of ten, but about one magnetic run in fifty ended in another state."}}, "run_times": {"relaxation_and_ground_state": ["The learned potential PET-MAD, first guess at the structure, which DFT may not use (8 atoms): 13 s on 4 vCPUs (Intel Xeon).", "r²SCAN+rVV10 single point, 2 runs (8 atoms): 27 s (144 k-points, light settings) and 30 s (36 k-points, spin-polarised) on 4 vCPUs (Intel Xeon).", "r²SCAN+rVV10 single point, 2 runs (8 atoms): 5 s (144 k-points, spin-polarised, light settings) and 7 s (384 k-points) on 16 vCPUs (AMD EPYC).", "r²SCAN+rVV10 relaxation, 2 runs (8 atoms, 7 steps): 10 s (168 k-points) and 89 s (384 k-points) on 16 vCPUs.", "r²SCAN+rVV10 single point with band energies (8 atoms, 200 k-points, bands at 288 k-points): 10 s on 16 vCPUs (AMD EPYC).", "r²SCAN+rVV10 single point with density of states (8 atoms, 80 k-points, 640-point k-mesh for the density of states): 12 s on 16 vCPUs (Intel Xeon).", "r²SCAN+rVV10+SOC single point with density of states (8 atoms, 80 k-points, 640-point k-mesh for the density of states): 84 s on 16 vCPUs (Intel Xeon).", "Together these used 63 vCPU-minutes."]}}